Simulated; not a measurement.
{"formula": "TlIn2F7", "space_group": "Cmmm", "property": "relaxed structure and formation energy", "method": {"name": "r²SCAN", "program": "our DFT code", "known_error": "On oxides and halides in our tests, it missed measured formation enthalpies by 0.07 eV per atom and volumes by 1% on average. Its competing phases and elements may have used any of our builds. Put on one zero, their energies agreed within 0.13 meV per atom in nine of ten, but about one magnetic run in fifty ended in another state."}, "notes": ["A learned potential took the relaxation's first steps, and DFT finished it. No distortion of lower symmetry was looked for, except any that an order of spins or orbitals brings, so the crystal may be unstable against one.", "The values with spin–orbit coupling rest on a further run, with no atom moved. All the others leave it out. In our tests on six compounds, our DFT code and VASP differed by 0.01 eV per atom on average in the coupling's effect on the formation energy.", "The hull is built from a list of measured and predicted phases of these elements, in the same method. Most of those were relaxed by a learned potential and then loosely by DFT, which in a few left the potential's cell as it was.", "Without spin–orbit coupling, which lowers free atoms of Tl, Pb, Bi and Po, the cohesive energy is too high.", "A label such as F1 counts that element's sites, in the structure's order.", "The formation energy is relative to hcp Tl, tetragonal In and F₂ molecules.", "Our list of phases has no other structure of this formula, so none was compared.", "Without spin–orbit coupling, the gap in r²SCAN of a halide of Tl or Pb is typically about 10% too narrow."], "values": {"formation_energy_eV_per_atom": -2.666, "energy_above_hull_meV_per_atom": 0, "cohesive_energy_eV_per_atom": 3.97, "band_gap_eV": 4.36, "gap_is_direct": false, "least_direct_gap_eV": 4.65, "density_g_per_cm3": 6.16, "volume_Å3_per_atom": 15.3, "magnetic_order": "none", "formation_energy_with_spin_orbit_eV_per_atom": -2.644, "band_gap_with_spin_orbit_eV": 4.35, "least_direct_gap_with_spin_orbit_eV": 4.59, "dimensions_of_bonding": 3, "is_polar": false, "nearest_neighbours_Å": {"In–F": 2.09, "Tl–F": 2.91}, "neighbours": {"Tl": "10 F (8 at 2.91 and 2 at 3.28 Å)", "In": "7 F at 2.09 to 2.19 Å [InF₇ pentagonal bipyramid]", "F1": "2 In at 2.11 Å (180° apart)", "F2": "2 In at 2.09 Å (174° apart) and 1 Tl at 3.28 Å", "F3": "2 In at 2.14 and 2.19 Å (111° apart) and 2 Tl at 2.91 Å"}, "shortest_distances_of_other_pairs_Å": {"In–In": 3.57, "Tl–In": 3.98}, "lowest_mixture_of_other_formulas": [{"formula": "TlIn3F10", "space_group": "Pmma", "share_of_atoms": 0.7, "formation_energy_eV_per_atom": -2.708, "structure_is_by_analogy": true}, {"formula": "TlInF4", "space_group": "C2/c", "share_of_atoms": 0.3, "formation_energy_eV_per_atom": -2.555, "structure_is_by_analogy": true}], "energy_above_that_mixture_meV_per_atom": -4}, "structure": {"cell": {"a": 6.678, "b": 10.991, "c": 4.168}, "sites": [["Tl", "2a", 0, 0, 0], ["In", "4j", 0, 0.308, 0.5], ["F", "2c", 0.5, 0, 0.5], ["F", "4i", 0, 0.2983, 0], ["F", "8q", 0.1889, 0.1453, 0.5]], "relaxed_in": "r²SCAN", "before_relaxation": {"source": "a calculated one from the Alexandria database", "space_group": "Cmmm", "cell": {"a": 6.783, "b": 11.204, "c": 4.23}, "sites": [["Tl", "2a", 0, 0, 0], ["In", "4j", 0, 0.3085, 0.5], ["F", "2c", 0.5, 0, 0.5], ["F", "4i", 0, 0.2992, 0], ["F", "8q", 0.1888, 0.1457, 0.5]]}}, "notes_on_the_results": {"notes": ["Through its 10 F, Tl shares faces with 2 Tl and 4 In, and corners with 8 In. Through its 7 F, In shares faces with 2 Tl, edges with 2 In, and corners with 4 Tl and 3 In.", "The relaxed crystal is itself among the listed phases, one from Alexandria.", "No moments survive from a start with parallel spins.", "The band gap is indirect, from the zone-boundary point k = (0, 1, 0.5) to Γ. The least direct gap lies at the zone-boundary point k = (0, 1, 0). Here k is in the reciprocal axes of the conventional cell."]}, "run_times": {"relaxation_and_ground_state": ["The learned potential PET-MAD, first guess at the structure, which DFT may not use (10 atoms): 16 s on 4 vCPUs (AMD EPYC).", "Our DFT code, r²SCAN single point, 2 runs (10 atoms): 5 s (45 k-points) and 16 s (60 k-points, spin-polarised) on 4 vCPUs (Intel Xeon).", "Our DFT code, r²SCAN relaxation (10 atoms, 60 k-points, 6 steps): 15 s on 4 vCPUs (Intel Xeon).", "Our DFT code, r²SCAN relaxation (10 atoms, 240 k-points, 2 steps): 7 s on 16 vCPUs (AMD EPYC).", "Our DFT code, r²SCAN single point with band energies, 3 runs (10 atoms, 72 k-points): from 6 s (bands at 28 k-points) to 9 s (bands at 86 k-points) on 4 vCPUs, summing to 21 s.", "Our DFT code, r²SCAN+SOC single point with band energies (10 atoms, 45 k-points, bands at 11 k-points): 9 s on 4 vCPUs (Intel Xeon).", "Together these used 7.3 vCPU-minutes."]}}